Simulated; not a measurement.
{"material": "amorphous SiO₂/largely crystalline HfO₂ with an oxide layer of 75% Dy and 25% Sn", "family": "dipole layers between amorphous silica and largely crystalline hafnia", "design": {"dopant": "Dy", "codopant": "Sn", "share": 25}, "added_cations_1e14_per_cm2": {"Dy": 5.44, "Sn": 1.81}, "method": "Learned potentials made this structure. NEP89 quenched the two films, and PET-MAD relaxed them, and then, with every mass set to 25 u, melted the middle of the stack at 5000 K, held it at 3200 K for 4.5 ps, cooled it to 1400 K in 9 ps and then to 100 K, and relaxed it. r²SCAN in our DFT code at 500 eV (PAW, Γ point, dipole correction) then relaxed it for up to 12 steps, towards 0.12 eV/Å. Atoms tagged 0 stayed where the potentials put them, and those tagged 2 moved as one body. The undoped stacks' and crystalline oxides' values were calculated beforehand in our DFT code, with the same PAW files. A threshold shift is the vacuum step of a blank, which is the same stack with a layer of HfO₂, less this stack's. The learned potential is poor for open 4f shells, so it melted Y in place of Dy, and only the DFT relaxation tells the two apart. There Dy is trivalent, with its 4f electrons held in the core, so their levels are left out of the gap.", "check_against_measurements": "This method missed its check: for six elements, differences between mean shifts were 0.32 V off, where 0.25 was allowed and predicting no change gives 0.44. That supports a large change's direction, and not its size. The other quantities are unchecked. Measured with Dy alone, in other stacks: about −0.25 V from a 1 nm cap, of which an unknown share reached the interface (Van Elshocht et al., Journal of Vacuum Science and Technology B 27, 209, 2009). No measured shift was compared for Sn.", "limits": "There is no silicon channel, gate metal or fixed charge, and the layer was put at the interface by hand. The potentials have no explicit long-range electrostatics. PET-MAD's energies favour large dipoles more than r²SCAN's do, so it probably exaggerates differences between layers. The slab's free faces can set its gap. The melt's height is fixed by an assumed volume for each oxide, which the added thickness mostly repeats.", "note": "This is one small glass. Its step scatters from glass to glass by 0.6 to 1.2 V, depending on the layer, so only the mean of many is a prediction. A state's shares are as our DFT code divides it among the atoms, and another division would give other shares.", "caution": "Some of these results are doubtful; see the notes after them.", "zero_of_the_shifts": "The blank only adds HfO₂ to HfO₂, which should shift nothing, yet its vacuum step lies 0.26 ± 0.05 V from that of the stack with no layer, for an unknown cause. So the zero of these shifts is unsure by about that much, and those from the blank were mostly more negative than the measured ones. This layer's mean shift is negative from the blank and positive from the stack with no layer, so the calculation doesn't show which way it moves a threshold.", "threshold_shift_of_all_cells_V": {"mean": -0.245, "standard_error": 0.073, "cells": 123, "mean_from_the_stack_with_no_layer": 0.01}, "r2SCAN": {"vacuum_step_hafnia_less_silica_eV": -1.345, "slab_gap_eV": 3.009, "highest_filled_state_shares": {"O": 0.95, "Si": 0.01, "Hf": 0.03, "Dy": 0.01, "Sn": 0.01}, "lowest_empty_state_shares": {"O": 0.55, "Si": 0.04, "Hf": 0.02, "Dy": 0.03, "Sn": 0.37}, "threshold_shift_V": 0.338, "largest_force_left_eV_per_angstrom": 0.069, "dopants": {"Dy": {"effective_coordination_number": 5.63, "oxygen_bond_angstrom": 2.287, "share_of_its_oxygens_on_Si": 0.36, "share_of_its_oxygens_on_Hf": 0.71}, "Sn": {"effective_coordination_number": 4.79, "oxygen_bond_angstrom": 2.03, "share_of_its_oxygens_on_Si": 0.6, "share_of_its_oxygens_on_Hf": 0.5}}, "Si_O_Si_bridges": 39, "oxygens_on_one_Si": 18, "O_O_bonds": 0}, "structure_from_the_learned_potentials": {"cell_angstrom": [10.5, 10.5, 29.0], "elements": "O Si O Si O O O O O O Si O Si O O O O Si O Si O O O Si O O Si O O O O Si Si Si O O Si O Si O O O O O O O Si Si Si O Si O Si Si O Si O O O O Si O Si Si O O O O O O Si O O Hf O O Hf Hf Hf Hf O Hf O O Hf O Hf Hf Hf Hf O Hf O O O Hf O O Hf Hf O O O O O O O O O O O Hf Hf O O O O O Hf O Hf Hf O Hf Hf O O O Hf O O O O O O O Hf O O O O O O O O Dy Dy O O O O Sn O O Dy Dy O Dy O O Dy O Sn O O", "tags": "011100111010010010100100011001100000111000110001110100000111101111111011211212222112122221111221122112222122121211212221211211122221121111121211111111111111111111111", "positions_angstrom": [[3.092, 1.121, 7.449], [1.748, 0.063, 11.268], [5.449, 6.012, 9.308], [6.735, 0.963, 11.489], [2.183, 6.984, 5.657], [3.866, 6.94, 7.698], [1.359, 2.276, 9.321], [0.026, 6.764, 10.523], [3.566, 3.141, 13.156], [9.058, 6.115, 8.367], [3.895, 2.344, 11.76], [5.565, 9.463, 7.29], [1.804, 0.98, 8.414], [0.815, 4.638, 9.225], [3.583, 2.873, 5.635], [0.832, 9.074, 6.296], [9.347, 2.874, 10.272], [8.568, 6.41, 6.856], [1.958, 10.364, 9.647], [7.041, 9.083, 7.852], [3.903, 4.361, 7.932], [1.389, 8.513, 16.353], [1.005, 6.893, 7.969], [4.42, 4.039, 6.417], [9.868, 6.897, 5.967], [6.294, 9.882, 11.395], [6.821, 5.751, 14.946], [9.535, 0.22, 5.288], [8.294, 2.97, 7.917], [1.138, 3.56, 11.47], [5.375, 1.807, 11.799], [8.001, 0.454, 5.821], [0.483, 0.132, 6.023], [3.167, 1.306, 5.844], [6.786, 10.088, 5.083], [8.024, 4.979, 6.234], [2.106, 4.224, 10.196], [6.909, 7.01, 11.215], [7.269, 8.616, 10.973], [7.524, 7.674, 7.098], [7.779, 2.079, 5.642], [0.487, 0.898, 7.469], [7.252, 8.804, 9.375], [10.035, 9.476, 14.361], [7.997, 10.326, 7.35], [5.934, 3.531, 6.624], [3.774, 6.914, 6.054], [7.917, 2.996, 9.532], [0.301, 2.441, 10.558], [2.875, 1.054, 11.909], [7.532, 3.424, 6.566], [5.278, 4.965, 11.633], [3.947, 5.738, 8.805], [5.308, 9.598, 5.693], [4.627, 8.132, 5.342], [0.841, 7.464, 6.445], [4.285, 0.281, 5.276], [5.456, 1.041, 16.606], [5.246, 6.264, 14.87], [7.141, 1.652, 10.024], [1.525, 1.432, 18.996], [4.343, 5.45, 5.59], [0.065, 6.124, 9.068], [6.312, 5.605, 10.603], [7.308, 4.402, 10.08], [2.948, 5.859, 13.356], [3.422, 3.22, 10.467], [2.908, 5.642, 10.034], [8.143, 1.471, 16.074], [1.712, 0.873, 5.211], [1.773, 5.619, 14.451], [1.822, 0.896, 14.668], [3.751, 3.148, 21.911], [5.464, 9.812, 15.696], [2.066, 0.015, 18.399], [8.952, 8.394, 23.865], [1.108, 8.612, 18.474], [10.248, 3.143, 23.493], [2.337, 8.396, 22.392], [5.0, 3.144, 23.495], [6.472, 10.144, 22.103], [6.664, 1.557, 18.035], [4.389, 9.116, 17.907], [9.001, 6.643, 21.907], [8.967, 10.053, 19.657], [8.951, 1.396, 23.865], [10.248, 6.643, 23.493], [10.25, 10.142, 23.494], [7.585, 1.394, 22.39], [6.393, 8.265, 18.556], [5.117, 1.098, 19.419], [6.862, 4.956, 18.337], [7.832, 8.36, 20.226], [9.0, 10.142, 21.908], [3.702, 8.396, 23.868], [1.657, 9.468, 14.643], [5.124, 8.421, 20.175], [3.702, 4.9, 23.869], [2.336, 4.897, 22.394], [3.757, 6.812, 19.832], [1.125, 4.143, 14.276], [0.893, 4.894, 23.915], [3.702, 1.397, 23.868], [8.952, 4.895, 23.866], [1.223, 6.646, 22.104], [0.697, 6.856, 14.216], [9.002, 3.144, 21.907], [6.145, 8.393, 23.913], [10.471, 1.497, 19.475], [6.474, 3.143, 22.104], [10.356, 8.437, 20.147], [5.0, 10.143, 23.494], [1.223, 2.373, 13.527], [7.277, 10.101, 18.38], [6.144, 1.393, 23.916], [10.329, 4.796, 19.648], [1.223, 3.144, 22.106], [1.223, 10.146, 22.105], [7.586, 4.894, 22.39], [7.934, 1.443, 20.156], [2.335, 1.395, 22.394], [9.309, 6.711, 19.775], [7.914, 6.788, 18.256], [7.585, 8.394, 22.39], [3.908, 10.051, 19.665], [3.694, 9.07, 14.961], [2.508, 8.468, 20.218], [3.751, 10.145, 21.91], [4.999, 6.643, 23.493], [6.472, 6.643, 22.103], [3.752, 6.646, 21.909], [7.777, 4.855, 20.209], [7.106, 4.969, 16.36], [0.894, 8.394, 23.917], [5.613, 3.411, 18.418], [2.542, 1.359, 20.314], [9.191, 3.144, 19.827], [5.272, 6.284, 18.542], [6.646, 4.426, 13.966], [0.894, 1.393, 23.917], [2.003, 2.815, 18.294], [6.144, 4.892, 23.915], [8.198, 3.224, 18.063], [6.915, 9.885, 14.459], [7.874, 1.226, 12.579], [3.915, 3.053, 19.674], [1.257, 5.032, 17.863], [2.896, 4.981, 20.168], [2.442, 5.638, 15.932], [0.012, 6.909, 18.113], [9.872, 2.128, 14.112], [4.673, 4.868, 13.453], [0.427, 1.094, 11.495], [1.531, 9.314, 12.259], [3.831, 7.324, 16.442], [8.77, 3.496, 15.654], [8.665, 8.887, 11.671], [10.291, 7.821, 12.319], [9.937, 9.647, 17.989], [10.117, 5.007, 16.398], [9.716, 7.195, 16.03], [8.114, 6.635, 14.636], [8.571, 0.457, 14.326], [6.132, 8.116, 16.524], [2.562, 6.894, 18.231]]}, "structure_after_r2SCAN": {"cell_angstrom": [10.5, 10.5, 29.0], "elements": "O Si O Si O O O O O O Si O Si O O O O Si O Si O O O Si O O Si O O O O Si Si Si O O Si O Si O O O O O O O Si Si Si O Si O Si Si O Si O O O O Si O Si Si O O O O O O Si O O Hf O O Hf Hf Hf Hf O Hf O O Hf O Hf Hf Hf Hf O Hf O O O Hf O O Hf Hf O O O O O O O O O O O Hf Hf O O O O O Hf O Hf Hf O Hf Hf O O O Hf O O O O O O O Hf O O O O O O O O Dy Dy O O O O Sn O O Dy Dy O Dy O O Dy O Sn O O", "tags": "011100111010010010100100011001100000111000110001110100000111101111111011211212222112122221111221122112222122121211212221211211122221121111121211111111111111111111111", "positions_angstrom": [[3.092, 1.121, 7.449], [1.737, 0.085, 11.246], [5.465, 6.041, 9.262], [6.766, 1.019, 11.432], [2.183, 6.984, 5.657], [3.866, 6.94, 7.698], [1.358, 2.298, 9.299], [-0.023, 6.76, 10.546], [3.643, 3.212, 13.111], [9.058, 6.115, 8.367], [3.929, 2.379, 11.715], [5.565, 9.463, 7.29], [1.804, 0.98, 8.414], [0.811, 4.658, 9.212], [3.583, 2.873, 5.635], [0.832, 9.074, 6.296], [9.348, 2.911, 10.273], [8.568, 6.41, 6.856], [1.987, 10.376, 9.634], [7.041, 9.083, 7.852], [3.903, 4.361, 7.932], [1.386, 8.785, 16.16], [1.005, 6.893, 7.969], [4.42, 4.039, 6.417], [9.868, 6.897, 5.967], [6.294, 9.942, 11.382], [7.163, 5.981, 14.513], [9.535, 0.22, 5.288], [8.294, 2.97, 7.917], [1.152, 3.568, 11.442], [5.392, 1.82, 11.803], [8.001, 0.454, 5.821], [0.483, 0.132, 6.023], [3.167, 1.306, 5.844], [6.786, 10.088, 5.083], [8.024, 4.979, 6.234], [2.108, 4.222, 10.153], [6.902, 7.054, 11.214], [7.26, 8.67, 10.966], [7.524, 7.674, 7.098], [7.779, 2.079, 5.642], [0.487, 0.898, 7.469], [7.217, 8.813, 9.371], [10.055, 9.654, 14.267], [7.997, 10.326, 7.35], [5.934, 3.531, 6.624], [3.774, 6.914, 6.054], [7.929, 3.036, 9.519], [0.293, 2.44, 10.54], [2.845, 1.133, 11.891], [7.532, 3.424, 6.566], [5.312, 4.936, 11.521], [3.947, 5.738, 8.805], [5.308, 9.598, 5.693], [4.627, 8.132, 5.342], [0.841, 7.464, 6.445], [4.285, 0.281, 5.276], [5.592, 1.541, 16.309], [5.584, 6.516, 14.532], [7.098, 1.713, 9.956], [1.842, 1.926, 18.706], [4.343, 5.45, 5.59], [0.057, 6.142, 9.08], [6.35, 5.649, 10.54], [7.371, 4.475, 10.029], [3.112, 5.9, 13.25], [3.428, 3.221, 10.419], [2.915, 5.642, 10.034], [8.309, 1.881, 15.906], [1.712, 0.873, 5.211], [1.966, 5.782, 14.399], [1.913, 1.035, 14.557], [4.035, 3.652, 21.625], [5.479, 10.231, 15.543], [2.367, 0.499, 18.106], [9.235, 8.899, 23.579], [1.354, 9.105, 18.232], [10.532, 3.648, 23.207], [2.621, 8.9, 22.106], [5.284, 3.648, 23.209], [6.756, 10.648, 21.817], [6.933, 2.029, 17.606], [4.735, 9.647, 17.592], [9.284, 7.147, 21.622], [9.207, 10.55, 19.399], [9.235, 1.901, 23.579], [10.532, 7.147, 23.207], [10.533, 10.647, 23.208], [7.869, 1.898, 22.104], [6.673, 8.752, 18.232], [5.396, 1.598, 19.124], [7.191, 5.424, 17.988], [8.09, 8.828, 19.93], [9.284, 10.647, 21.622], [3.986, 8.901, 23.583], [1.728, 9.61, 14.434], [5.404, 8.921, 19.856], [3.986, 5.405, 23.583], [2.62, 5.401, 22.108], [4.06, 7.314, 19.545], [1.206, 4.325, 14.284], [1.176, 5.398, 23.63], [3.986, 1.901, 23.582], [9.236, 5.4, 23.58], [1.507, 7.15, 21.818], [0.945, 7.054, 14.163], [9.286, 3.648, 21.621], [6.429, 8.897, 23.627], [10.79, 2.043, 19.173], [6.757, 3.648, 21.818], [10.609, 8.943, 19.902], [5.283, 10.647, 23.208], [1.411, 2.555, 13.458], [7.53, 10.588, 18.09], [6.428, 1.898, 23.63], [10.599, 5.271, 19.482], [1.506, 3.648, 21.82], [1.507, 10.65, 21.819], [7.87, 5.398, 22.104], [8.237, 1.935, 19.902], [2.619, 1.9, 22.108], [9.564, 7.198, 19.528], [8.248, 7.289, 17.9], [7.869, 8.899, 22.104], [4.2, 10.564, 19.38], [3.788, 9.289, 14.818], [2.793, 8.962, 19.934], [4.035, 10.649, 21.624], [5.283, 7.147, 23.208], [6.756, 7.148, 21.817], [4.035, 7.151, 21.623], [8.026, 5.37, 19.89], [7.581, 5.45, 16.007], [1.178, 8.898, 23.631], [5.913, 3.912, 18.037], [2.847, 1.848, 20.027], [9.469, 3.623, 19.548], [5.577, 6.74, 18.248], [6.855, 4.546, 13.753], [1.178, 1.898, 23.631], [2.365, 3.294, 18.015], [6.428, 5.397, 23.629], [8.507, 3.705, 17.765], [6.969, 10.295, 14.348], [7.979, 1.357, 12.409], [4.248, 3.539, 19.375], [1.617, 5.514, 17.784], [3.165, 5.481, 19.849], [2.778, 5.836, 15.808], [0.327, 7.35, 17.971], [10.023, 2.32, 13.936], [4.838, 4.942, 13.367], [0.412, 1.083, 11.432], [1.532, 9.337, 12.232], [4.23, 7.538, 16.158], [9.219, 3.856, 15.463], [8.671, 8.988, 11.6], [10.106, 7.743, 12.396], [10.225, 10.208, 17.772], [10.434, 5.404, 16.34], [9.889, 7.491, 15.937], [8.501, 6.778, 14.044], [8.69, 0.719, 14.189], [6.356, 8.497, 16.222], [2.901, 7.415, 17.936]]}, "notes_on_the_results": {"known_limit": "Where our DFT code holds a lanthanide's 4f shell in the core, it uses pslibrary's PAW files with an added f projector. That projector was set by agreement with VASP, so a repeat in VASP isn't wholly independent. "}, "run_times": ["melt and quench of 2 cells with the learned potential PET-MAD, 64 runs (165 atoms): 2,145 to 5,283 s each on 4 vCPUs (AMD EPYC, Intel Xeon).", "r²SCAN relaxation in our DFT code, 126 runs (165 atoms): 118 to 1,327 s each on 16 vCPUs (AMD EPYC, Intel Xeon).", "HSE06 single point in our DFT code, 4 runs (165 atoms): 868 to 1,175 s each on 16 vCPUs (AMD EPYC, Intel Xeon)."]}